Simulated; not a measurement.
{"guest": "Cu", "face": "Rh(211)", "about": "Cu in place of Rh, from the face inwards. That bears on whether it gathers at the face of a growing film of Rh, or is buried in it. The face was cut from the crystal with a = 3.81 Å. It has (111) terraces three atoms wide, between (100) steps. In r²SCAN+rVV10 a thinner clean slab has a lower magnetic state, which isn't used.", "method": "Plane-wave PAW DFT in VASP 6.6.1, with its usual datasets at 450 eV. rev-vdW-DF2 made the structures, from the proposals of the learned potential PET-MAD. RPBE, BEEF-vdW and r²SCAN+rVV10 are single points on those, with all lengths scaled to each one's own lattice. The face is an ideal one, in a small cell with no other defect, and energies are electronic unless they say otherwise. The slab is Rh56, 10.0 Å thick with its lowest 16 atoms held, in a cell of 0.71 nm² by 23.6 Å. Its k-mesh is 3×3 for structures and 4×4 shifted for energies, which are extrapolated from a Gaussian smearing of 0.2 eV, and have a dipole correction. The slab's runs have no spin, and each state was tested for a magnet from one start in rev-vdW-DF2. Against rev-vdW-DF2's, lengths are +1.2% in RPBE, +1.2% in BEEF-vdW, -0.3% in r²SCAN+rVV10. The guest is counted from solid Cu, and the atom that it replaces from solid Rh.", "search": "One Rh atom was replaced in each of 4 of its planes. At each site, PET-MAD relaxed 32 starts up to 1.5 Å off the site, and DFT the lowest one or two that stayed within 2.4 Å of it and left the other atoms on theirs. Any structure in which whole planes of the film had slid was set aside, even if lower, since these values are for the unfaulted film. The guest may be lower between the atoms, on top of the face, or where a neighbour has filled the site, none of which is sought here, and nor is any barrier.", "known_errors": ["Our check against measurements, mostly quoted ones, had only lone atoms in pure metals, with no halogen and only two on a lattice site. It added the interstitials' zero-point energies. For the deepest H's energy against the enthalpy of solution in the bulk, in 14 cases (H), rev-vdW-DF2 was off by a mean 0.11 eV (24% of their mean size), and by 21% in the changes between them, which met our mark. The first figure is 42% in RPBE, 52% in BEEF-vdW and 23% in r²SCAN+rVV10. For the face's state against the deepest, beside the enthalpy of segregation, in 15 cases (C, S, Si and H), rev-vdW-DF2 was off by a mean 0.29 eV (23% of their mean size), and by 56% in the changes between them, which missed our mark. The first figure is 25% in RPBE, 25% in BEEF-vdW and 30% in r²SCAN+rVV10. Those on a lattice site were off by 0.70 eV (50%) and 0.75 eV (79%), against measurements that we had marked beforehand as weak.", "In random samples, the differences between a case's states and tops moved by a mean 0.01 eV (1% of their mean size) and at most 0.10 eV, in 174 cases, with two more k-points each way in rev-vdW-DF2. Lone atoms' formation energies then moved by a mean 0.01 eV (1% of their mean size) and at most 0.14 eV, in 171 cases. The Bader charges' grid wasn't tested.", "Our DFT code, a second code with its own datasets, differed on the energies between states and tops by a mean 0.02 eV (1% of their mean size) and at most 0.14 eV, in 122 cases, and in r²SCAN+rVV10 by a mean 0.02 eV (1% of their mean size) and at most 0.15 eV, in 122 cases. It didn't repeat the formation energies.", "On lattice sites, a larger slab moved those differences in rev-vdW-DF2 by a mean 0.11 eV (13% of their mean size) and at most 0.53 eV, in 18 cases, and the formation energies by a mean 0.09 eV (5% of their mean size) and at most 0.59 eV, in 20 cases.", "Between the atoms, a larger slab moved those differences in rev-vdW-DF2 by a mean 0.08 eV (4% of their mean size) and at most 0.37 eV, in 9 cases, and the formation energies by a mean 0.05 eV (4% of their mean size) and at most 0.20 eV, in 9 cases.", "With three times the starts, on the same potential, 1 of 119 states and 1 of 15 tops were new or over 0.05 eV lower."], "sites": [{"site_under_the_outermost_atoms_Å": 0.0, "the_guest_lies": "in the site", "formation_energy_eV": {"rev-vdW-DF2": -0.39, "RPBE": -0.33, "BEEF-vdW": -0.35, "r²SCAN+rVV10": -0.35, "range": "0.06 eV, 17% of their mean size", "signs": "agree"}, "energy_over_that_at_4.5_Å_eV": {"rev-vdW-DF2": -0.81, "RPBE": -0.7, "BEEF-vdW": -0.71, "r²SCAN+rVV10": -0.75, "range": "0.11 eV, 15% of their mean size", "signs": "agree"}, "in_rev-vdW-DF2": {"move_off_the_site_Å": 0.02, "height_over_the_clean_face's_outermost_atoms_Å": -0.02, "nearest_neighbours_Å": {"Rh": [2.59, 2.59, 2.63, 2.63, 2.66, 2.72, 2.72]}, "bader_charge_e": 0.13, "largest_move_of_a_film_atom_Å": 0.03, "it_and_its_neighbours_Å": "Cu 0.00 0.00 -0.02; Rh 0.91 0.99 -2.23; Rh -0.79 -1.09 -2.23; Rh -0.81 2.41 -0.72; Rh -2.52 0.31 -0.72; Rh 1.76 -1.44 -1.41; Rh 1.73 2.10 -0.01; Rh -1.71 -2.12 -0.01"}}, {"site_under_the_outermost_atoms_Å": 0.7, "the_guest_lies": "in the site", "formation_energy_eV": {"rev-vdW-DF2": -0.08, "RPBE": -0.07, "BEEF-vdW": -0.1, "r²SCAN+rVV10": -0.07, "range": "0.03 eV, of values near zero", "signs": "agree"}, "energy_over_that_at_4.5_Å_eV": {"rev-vdW-DF2": -0.5, "RPBE": -0.44, "BEEF-vdW": -0.46, "r²SCAN+rVV10": -0.47, "range": "0.06 eV, 13% of their mean size", "signs": "agree"}, "in_rev-vdW-DF2": {"move_off_the_site_Å": 0.09, "height_over_the_clean_face's_outermost_atoms_Å": -0.66, "nearest_neighbours_Å": {"Rh": [2.62, 2.62, 2.64, 2.64, 2.69, 2.69, 2.7, 2.7, 2.76]}, "bader_charge_e": 0.18, "largest_move_of_a_film_atom_Å": 0.05, "it_and_its_neighbours_Å": "Cu 0.00 0.00 -0.66; Rh 0.86 -2.39 -0.02; Rh 2.52 -0.37 -0.02; Rh -0.80 2.40 -1.42; Rh -2.51 0.30 -1.42; Rh -0.80 -1.07 -2.99; Rh 0.89 1.00 -2.99; Rh 1.76 2.05 -0.73; Rh -1.65 -2.13 -0.73; Rh 1.75 -1.43 -2.25"}}, {"site_under_the_outermost_atoms_Å": 2.2, "the_guest_lies": "in the site", "formation_energy_eV": {"rev-vdW-DF2": 0.13, "RPBE": 0.11, "BEEF-vdW": 0.1, "r²SCAN+rVV10": 0.08, "range": "0.05 eV, 48% of their mean size", "signs": "agree"}, "energy_over_that_at_4.5_Å_eV": {"rev-vdW-DF2": -0.29, "RPBE": -0.26, "BEEF-vdW": -0.26, "r²SCAN+rVV10": -0.32, "range": "0.06 eV, 21% of their mean size", "signs": "agree"}, "in_rev-vdW-DF2": {"move_off_the_site_Å": 0.06, "height_over_the_clean_face's_outermost_atoms_Å": -2.29, "nearest_neighbours_Å": {"Rh": [2.61, 2.61, 2.61, 2.64, 2.64, 2.68, 2.7, 2.7, 2.7, 2.7, 2.71, 2.71]}, "bader_charge_e": 0.23, "largest_move_of_a_film_atom_Å": 0.05, "it_and_its_neighbours_Å": "Cu 0.00 0.00 -2.29; Rh 0.80 1.07 -0.05; Rh -0.89 -1.00 -0.05; Rh 1.68 -1.37 -3.75; Rh 0.85 1.06 -4.55; Rh -0.87 -1.04 -4.55; Rh -1.69 1.38 -0.75; Rh 1.70 2.09 -2.24; Rh -1.71 -2.08 -2.24; Rh -0.87 2.45 -3.00; Rh -2.58 0.37 -3.00; Rh 2.54 -0.33 -1.39; Rh 0.83 -2.42 -1.39"}}, {"site_under_the_outermost_atoms_Å": 4.5, "the_guest_lies": "in the site", "formation_energy_eV": {"rev-vdW-DF2": 0.42, "RPBE": 0.37, "BEEF-vdW": 0.36, "r²SCAN+rVV10": 0.4, "range": "0.06 eV, 15% of their mean size", "signs": "agree"}, "in_rev-vdW-DF2": {"move_off_the_site_Å": 0.01, "height_over_the_clean_face's_outermost_atoms_Å": -4.56, "nearest_neighbours_Å": {"Rh": [2.67, 2.67, 2.67, 2.67, 2.67, 2.68, 2.68, 2.68, 2.68, 2.7, 2.71, 2.71]}, "bader_charge_e": 0.21, "largest_move_of_a_film_atom_Å": 0.02, "it_and_its_neighbours_Å": "Cu 0.00 0.00 -4.56; Rh 0.84 1.04 -2.25; Rh -0.85 -1.04 -2.25; Rh 0.87 1.02 -6.87; Rh -0.83 -1.05 -6.87; Rh 1.70 -1.39 -6.07; Rh -0.84 2.42 -5.31; Rh -2.54 0.34 -5.31; Rh 2.54 -0.34 -3.76; Rh 0.84 -2.42 -3.76; Rh -1.71 1.40 -3.01; Rh 1.71 2.10 -4.55; Rh -1.71 -2.09 -4.55"}}], "run_times": ["rev-vdW-DF2 single points on a crystal at several volumes in VASP, 2 runs (1 atoms): 361 to 406 s each on 16 vCPUs (AMD EPYC).", "RPBE single points on a crystal at several volumes in VASP, 2 runs (1 atoms): 24 to 28 s each on 16 vCPUs (AMD EPYC, Intel Xeon).", "BEEF-vdW single points on a crystal at several volumes in VASP, 2 runs (1 atoms): 242 to 333 s each on 16 vCPUs (AMD EPYC, Intel Xeon).", "r²SCAN+rVV10 single points on a crystal at several volumes in VASP, 2 runs (1 atoms): 81 to 82 s each on 16 vCPUs (AMD EPYC).", "a search with the learned potential PET-MAD, 5 runs (56 atoms): 36 to 77 s each on 16 vCPUs (AMD EPYC, Intel Xeon).", "rev-vdW-DF2 relaxation of a slab in VASP, with the learned potential PET-MAD choosing the steps, 6 runs (56 atoms): 1,282 to 1,922 s each on 16 vCPUs (AMD EPYC).", "rev-vdW-DF2 single point on a slab in VASP, with Bader's charges by critic2, 5 runs (56 atoms): 820 to 1,513 s each on 16 vCPUs (AMD EPYC, Intel Xeon).", "RPBE, BEEF-vdW and r²SCAN+rVV10 single points on a slab in VASP, 5 runs (56 atoms): 3,254 to 7,234 s each on 16 vCPUs (AMD EPYC).", "rev-vdW-DF2 test for spin in VASP, 5 runs (56 atoms): 4,342 to 15,779 s each on 16 vCPUs (AMD EPYC)."]}